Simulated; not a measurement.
{"formula": "Rb2CuTe2", "space_group": "C2/m", "property": "plasma frequency and Fermi velocity", "method": {"name": "r²SCAN+rVV10", "program": "The DFT code and BoltzTraP2 26.3.1", "known_error": "In our tests on 28 metals, its plasma frequencies missed the measured ones by 13% in the median and were mostly too high, most of all in the magnets Fe and FeSn, at 1.7 and 2.6 times the measured."}, "notes": ["BoltzTraP2 interpolated the bands from 482 irreducible k-points. The sums over the Fermi surface are at 300 K, without spin–orbit coupling. The plasma frequency is Drude's, unscreened. All electrons are taken to have one mean free path λ, which isn't calculated. Correlations that make electrons heavier are left out."], "caution": "Some of these results are doubtful; see the notes after them.", "structure": {"cell": {"a": 13.433, "b": 4.274, "c": 13.16, "beta": 108.47}, "sites": [["Rb", "4i", 0.0826, 0, 0.4051], ["Rb", "4i", 0.331, 0, 0.874], ["Cu", "4i", 0.4042, 0, 0.1967], ["Te", "4i", 0.0597, 0, 0.884], ["Te", "4i", 0.3361, 0, 0.3493]], "relaxed_in": "r²SCAN+rVV10", "starting_structure": "a calculated one from the Alexandria database"}, "values": {"plasma_frequency_eV": 2.09, "rms_fermi_velocity_1e5_m_per_s": 4.54, "resistivity_times_mean_free_path_1e-16_ohm_m2": 53.1, "lowest_plasma_frequency_eV": 0.2, "highest_plasma_frequency_eV": 3.55, "resistivity_times_mean_free_path_along_best_axis_1e-16_ohm_m2": 18.3, "resistivity_times_mean_free_path_along_worst_axis_1e-16_ohm_m2": null}, "ground_state": {"method": "r²SCAN+rVV10", "program": "dft", "energy_above_hull_meV_per_atom": 42, "magnetic_order": "none"}, "notes_on_the_results": {"notes": ["The plasma frequency is 3.55 eV along b, 0.63 at 11° from [10−1] and 0.20 at 10° from [101], with a root mean square of 2.09. On their own k-mesh, these sums have 0.29 states per eV and atom at the Fermi level.", "The resistivity times λ is 18.3 × 10⁻¹⁶ Ω m² along b, 566 at 10° from [10−1] and 5200 at 9° from [101], with a harmonic mean of 53.1. A product of over 999 isn't given as a value, since it is only rough, and the k-mesh's noise can make it far too low.", "A plasma frequency under 0.2 eV may be mostly the k-mesh's noise.", "Its free electrons move almost only along one direction. Such a metal often opens a gap by a Peierls distortion, which needs a larger cell or less symmetry than the relaxation allows."]}, "run_times": {"this_property": ["r²SCAN+rVV10 single point with band energies, 5 runs (10 atoms, 144 k-points): from 18 s (bands at 64 k-points) to 36 s (bands at 320 k-points) on 16 vCPUs (Intel Xeon), summing to 2.5 min.", "BoltzTraP2, band interpolation and Boltzmann transport, 3 runs (10 atoms, 3 bands): from 3 s (64 irreducible k-points) to 3 s (482 irreducible k-points) on 4 vCPUs (AMD EPYC), summing to 9 s.", "Together these used 40 vCPU-minutes."]}}